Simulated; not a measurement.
{"formula": "SrSc2Se4", "space_group": "P2/m", "property": "relaxed structure and formation energy", "method": {"name": "r²SCAN+rVV10", "program": "dft"}, "notes": ["A learned potential took the relaxation's first steps, and DFT finished it. No distortion of lower symmetry was looked for, except any that an order of spins or orbitals brings, so the crystal may be unstable against one.", "The hull is built from a list of measured and predicted phases of these elements, in the same method. Most of those were relaxed by a learned potential and then loosely by DFT, which in a few left the potential's cell as it was.", "In our tests the cohesive energies of 22 transition metals missed by 0.4 eV per atom on average, and a compound carries its elements' errors in proportion.", "A label such as Sc1 counts that element's sites, in the structure's order.", "The formation energy is relative to fcc Sr (ferromagnetic in r²SCAN+rVV10, unlike the real metal; the moments lower that metal by about 8 meV per Sr atom), hcp Sc (ferromagnetic in r²SCAN+rVV10, unlike the real metal; the moments lower that metal by about 40 meV per Sc atom) and trigonal Se."], "caution": "Some of these results are doubtful; see the notes after them.", "values": {"formation_energy_eV_per_atom": -2.077, "energy_above_hull_meV_per_atom": 44, "cohesive_energy_eV_per_atom": 5.1, "band_gap_eV": 1.09, "gap_is_direct": true, "least_direct_gap_eV": 1.09, "density_g_per_cm3": 4.37, "volume_Å3_per_atom": 26.81, "magnetic_order": "none", "dimensions_of_bonding": 3, "is_polar": false, "nearest_neighbours_Å": {"Sc–Se": 2.66, "Sr–Se": 3.04}, "neighbours": {"Sr": "6 Se (2 at 3.04 and 4 at 3.06 Å) [SrSe₆ octahedron, angles 80 to 100°]", "Sc1": "6 Se at 2.73 Å [ScSe₆ octahedron, angles 87 to 93°]", "Sc2": "6 Se (2 at 2.66 and 4 at 2.73 Å) [ScSe₆ octahedron, angles 87 to 93°]", "Se1": "3 Sc (1 at 2.66 and 2 at 2.73 Å) and 1 Sr at 3.04 Å", "Se2": "3 Sc at 2.73 Å and 2 Sr at 3.06 Å"}, "shortest_distances_of_other_pairs_Å": {"Sc–Sc": 3.87, "Sr–Sr": 3.97}, "lowest_mixture_of_other_formulas": [{"formula": "Sc2Se3", "space_group": "Fddd", "share_of_atoms": 0.714, "formation_energy_eV_per_atom": -1.976, "structure_is_from": "the Materials Project"}, {"formula": "SrSe", "space_group": "Fm-3m", "share_of_atoms": 0.286, "formation_energy_eV_per_atom": -2.388, "structure_is_from": "the Materials Project"}], "energy_above_that_mixture_meV_per_atom": 17}, "structure": {"cell": {"a": 6.653, "b": 3.971, "c": 7.437, "beta": 107.2}, "sites": [["Sr", "1a", 0, 0, 0], ["Sc", "1f", 0, 0.5, 0.5], ["Sc", "1g", 0.5, 0, 0.5], ["Se", "2m", 0.2393, 0, 0.7101], ["Se", "2n", 0.2679, 0.5, 0.2836]], "relaxed_in": "r²SCAN+rVV10", "before_relaxation": {"source": "a calculated one, made by putting other elements into a structure from the Materials Project or the Crystallography Open Database and relaxing it with the learned potential PET-OMat", "space_group": "P2/m", "cell": {"a": 6.708, "b": 4.002, "c": 7.524, "beta": 106.98}, "sites": [["Sr", "1a", 0, 0, 0], ["Sc", "1f", 0, 0.5, 0.5], ["Sc", "1g", 0.5, 0, 0.5], ["Se", "2m", 0.238, 0, 0.708], ["Se", "2n", 0.2681, 0.5, 0.2843]]}}, "notes_on_the_results": {"notes": ["Through its 6 Se, Sr shares edges with 2 Sr and 6 Sc, and corners with 6 Sc. Through its 6 Se, Sc1 shares edges with 4 Sr and 6 Sc. Through its 6 Se, Sc2 shares edges with 2 Sr and 6 Sc, and corners with 6 Sr.", "The crystal lies 44 meV per atom above another structure of this formula, one built by analogy with a form of SrLu₂Se₄, in space group Pnma. That structure has a formation energy of −2.121 eV per atom and 24.5 Å³ per atom, and is listed with 28 atoms in its primitive cell. On its own mesh of k-points, that structure's gap is 1.3 eV in r²SCAN+rVV10.", "No moments survive from a start with parallel spins.", "The band gap is direct, at Γ.", "At its size, the gap in r²SCAN+rVV10 is typically 20 to 40% too narrow, by our tests, and can be under half the real one."], "on_the_method": {"known_error": "On compounds with a large volume per atom in our tests, it missed measured formation enthalpies by 0.06 eV per atom and volumes by 1.7% on average. Its competing phases and elements may have used any of our builds. Put on one zero, their energies agreed within 0.13 meV per atom in nine of ten, but about one magnetic run in fifty ended in another state."}}, "run_times": {"relaxation_and_ground_state": ["r²SCAN+rVV10 single point, 2 runs (7 atoms): 11 s (50 k-points, spin-polarised) and 14 s (210 k-points) on 4 vCPUs (AMD EPYC).", "r²SCAN+rVV10 relaxation (7 atoms, 50 k-points, 5 steps): 12 s on 4 vCPUs (AMD EPYC).", "r²SCAN+rVV10 single point with band energies (7 atoms, 50 k-points, bands at 120 k-points): 9 s on 16 vCPUs (AMD EPYC).", "r²SCAN+rVV10 single point with band energies (7 atoms, 50 k-points, bands at 22 k-points): 10 s on 4 vCPUs (AMD EPYC).", "Together these used 5.5 vCPU-minutes."]}}